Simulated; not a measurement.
{"formula": "Ni2SbSe3", "space_group": "R-3m", "property": "Mössbauer parameters", "of": {"nucleus": "121Sb"}, "method": {"name": "r²SCAN+rVV10", "program": "dft", "known_error": "In our tests its isomer shifts missed 16 measured ones by 0.5 mm/s on average, and its quadrupole couplings missed 83 measured ones of various elements, three of them Sb's, by 10% in the median."}, "notes": ["The parameters are for atoms at rest. Velocities are for the γ ray of 37.13 keV. The coupling is eQVzz, for the ground level's tabulated quadrupole moment Q of −543 mb (Stone, IAEA, INDC(NDS)-0833, 2021).", "The isomer shift is against InSb, from the density at the nucleus by a straight line that is fitted to the measured shifts of 16 sites. In our tests that line put InSb itself at +0.47 mm/s, and not at zero. How well it ranks similar crystals hasn't been tested.", "Spin–orbit coupling is left out, which can move the gradients at and beside Sb. In our tests it moved some heavy elements' by next to nothing, and Bi's in Bi₂Se₃ by over half."], "caution": "Some of these results are doubtful; see the notes after them.", "values": {"sites": {"Sb": {"isomer_shift_mm_per_s": -3.62, "quadrupole_coupling_mm_per_s": 1.5, "Vzz_1e21_V_per_m2": -3.42, "asymmetry": 0, "Vzz_axis": "along c"}}}, "structure": {"cell": {"a": 6.958, "c": 16.687}, "sites": [["Ni", "3a", 0, 0, 0], ["Ni", "9e", 0.5, 0, 0], ["Sb", "6c", 0, 0, 0.2343], ["Se", "18h", 0.1655, 0.8345, 0.5918]], "relaxed_in": "r²SCAN+rVV10", "starting_structure": "a calculated one from the Alexandria database"}, "ground_state": {"method": "r²SCAN+rVV10", "program": "dft", "energy_above_hull_meV_per_atom": 102, "magnetic_order": "none"}, "notes_on_the_results": {"notes": ["At Sb, a coarser mesh of k-points changes the quadrupole coupling by 0.18 mm/s.", "By Löwdin's projections, Sb's valence shell holds 1.89 s and 3.08 p electrons, of which the p orbital along the axis of Vzz holds 1.05 electrons, and the two across it 1.02 each on average. These counts move charge from anions to cations, so they compare only between sites with like neighbours, and to about 0.03 electron. In our tests an imbalance of under 0.2 electron followed the gradient poorly. In a few test crystals an s electron was worth about −19 mm/s of shift, and a p electron +1."]}, "run_times": {"this_property": ["r²SCAN+rVV10 single point with electric field gradients, 2 runs (12 atoms): 10 s (7×7×7 k-mesh) and 27 s (1,024 k-points) on 16 vCPUs (Intel Xeon).", "r²SCAN+rVV10 single point (12 atoms, 432 k-points): 27 s on 16 vCPUs (Intel Xeon).", "Together these used 17 vCPU-minutes."]}}